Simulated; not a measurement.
{"series": "decomposition of an adsorbed fragment, as the strain changes (reaction: GeH₃* → GeH₂* + H*; crystal: Ge; face: (001)-2×1; cover of the other sites: none; other atom's group: H; at the two atoms of one dimer (Ge–GeH₃ and Ge–H))", "what_changes": "the strain", "about": "These values are gathered from the members' own records, and the series may have further members that aren't given here. A pair of members is compared in the methods that have both. The methods disagree on it if two put it in opposite orders, each by more than any stated margin, and it's otherwise too close to tell if one is within that margin. Signs are counted likewise. A percentage is null where the mean size is within the margin. Agreement between methods doesn't show that they're right.", "quantities": [{"quantity": "the reaction energy, in eV", "methods_and_checks": ["Plane-wave PAW DFT on slabs in the DFT code, with no zero-point terms. A learned potential proposed the structures, r²SCAN+rVV10 converged them, and any other method is a single point on those. This sort of step missed our check against measurements. Against a barrier that we estimated from the measured lifetime of SiH₃ on Si(001) and an assumed prefactor, with zero-point terms added and the lowest of our mechanisms, r²SCAN+rVV10 was 0.34 eV too low (36% of its size). On the same structures the error was 0.34 eV (37%) in HSE06-D3(BJ), 0.53 eV (56%) in rev-vdW-DF2, 0.40 eV (43%) in RPBE. RPBE has no dispersion term, so can put a state that dispersion binds, as it does a large adsorbed molecule, far too high. The methods' agreement is therefore also counted without it."], "members": [{"member": "strained by −3.0% in its plane", "note": "Its own record lists a doubt.", "r²SCAN+rVV10": -0.5, "HSE06-D3(BJ)": -0.44, "rev-vdW-DF2": -0.32, "RPBE": -0.23}, {"member": "strained by −1.5% in its plane", "note": "Its own record lists a doubt.", "r²SCAN+rVV10": -0.46, "HSE06-D3(BJ)": -0.39, "rev-vdW-DF2": -0.28, "RPBE": -0.19}, {"member": "none", "r²SCAN+rVV10": -0.41, "HSE06-D3(BJ)": -0.35, "rev-vdW-DF2": -0.25, "RPBE": -0.15}, {"member": "strained by +1.5% in its plane", "note": "Its own record lists a doubt.", "r²SCAN+rVV10": -0.37, "HSE06-D3(BJ)": -0.3, "rev-vdW-DF2": -0.21, "RPBE": -0.12}], "agreement": {"margin": 0.03, "all methods but RPBE": {"on_each_member's_sign": {"agree": 4, "disagree": 0}, "on_each_pair's_order": {"agree": 5, "disagree": 0, "too_close_to_tell": 1}}, "all methods": {"on_each_member's_sign": {"agree": 4, "disagree": 0}, "on_each_pair's_order": {"agree": 4, "disagree": 0, "too_close_to_tell": 2}}, "HSE06-D3(BJ) against r²SCAN+rVV10": {"on_each_member's_sign": {"agree": 4, "disagree": 0}, "on_each_pair's_order": {"agree": 6, "disagree": 0}, "mean_difference": 0.065, "mean_absolute_difference_as_percent_of_the_mean_size": 14.9, "mean_absolute_difference_in_changes_between_members_as_percent_of_their_mean_size": 9.1}, "rev-vdW-DF2 against r²SCAN+rVV10": {"on_each_member's_sign": {"agree": 4, "disagree": 0}, "on_each_pair's_order": {"agree": 5, "disagree": 0, "too_close_to_tell": 1}, "mean_difference": 0.17, "mean_absolute_difference_as_percent_of_the_mean_size": 39.1, "mean_absolute_difference_in_changes_between_members_as_percent_of_their_mean_size": 18.2}, "RPBE against r²SCAN+rVV10": {"on_each_member's_sign": {"agree": 4, "disagree": 0}, "on_each_pair's_order": {"agree": 5, "disagree": 0, "too_close_to_tell": 1}, "mean_difference": 0.263, "mean_absolute_difference_as_percent_of_the_mean_size": 60.3, "mean_absolute_difference_in_changes_between_members_as_percent_of_their_mean_size": 15.9}}}]}